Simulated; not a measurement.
{"formula": "RbSmO2", "space_group": "R-3m", "property": "point defect", "of": {"defect": "C on O's site"}, "method": {"name": "HSE06 supercell at one k-point, with the atoms held where r²SCAN left them after a search in PBEsol, and corrected for its size", "program": "VASP 6.6.1, with our DFT code for the band gap and the permittivities, and pydefect 0.10.1 for the correction"}, "notes": ["Charges from +4 to −2 were calculated, in a supercell of 48 atoms whose images lie 9.9 Å apart. There, at one mean-value k-point, away from Γ, VASP relaxed 24 defect structures with PBEsol, and then, with r²SCAN, the best at each charge that the defect held. A relaxation stops, often at its first step in the second functional, once it is predicted to gain under 4 meV more in the first or 8 meV in the second, and that gain is counted. One that runs out of steps may have up to 50 meV left. The size correction (after Kumagai and Oba) uses a static permittivity of 10.3 to 19.0 by axis.", "The remaining notes are on the crystal's structure and ground state.", "Sm is calculated as trivalent, with its 4f electrons held in the core, so their moment and levels are left out. Its PAW file is pslibrary's, regenerated with an added f projector that was set by agreement with VASP.", "Sm's empty 4f level may really lie below the conduction band, and narrow the gap.", "The gap in r²SCAN is usually too narrow, unless a real 4f level lies inside it."], "caution": "Some of these results are doubtful; see the notes after them.", "values": {"host_band_gap_eV": 4.93, "stable_charges": [4, 0, -1, -2], "further_charges_may_be_stable": true, "transition_levels": [{"charges": "+4/0", "above_valence_band_eV": 2.51, "below_conduction_band_eV": 2.42}, {"charges": "0/-1", "above_valence_band_eV": 3.34, "below_conduction_band_eV": 1.59}, {"charges": "-1/-2", "above_valence_band_eV": 3.95, "below_conduction_band_eV": 0.98}]}, "structure": {"cell": {"a": 3.582, "c": 19.619}, "sites": [["Rb", "3a", 0, 0, 0], ["Sm", "3b", 0, 0, 0.5], ["O", "6c", 0, 0, 0.2267]], "relaxed_in": "r²SCAN", "starting_structure": "a measured one from the Crystallography Open Database"}, "ground_state": {"method": "r²SCAN", "program": "our DFT code", "energy_above_hull_meV_per_atom": 0, "magnetic_order_without_4f_moments": "none"}, "notes_on_the_results": {"notes": ["VASP then ran HSE06 on eight of the defect's structures and on the perfect cell, with the atoms held. Those are the states that were stable in r²SCAN or might become so, and the hybrid hasn't tested any other charge. The valence-band top is the perfect cell's highest level, moved by r²SCAN's step from its k-point to the true top, and the gap of 4.9 eV is HSE06's by our DFT code. The 4f electrons of Sm are held in the core, so any band edge, level or trapping that they would bring is left out.", "As the Fermi level rises through the gap, the defect's charge goes from +4 to 0, then −1, then −2. (+4/0) lies 2.51 eV above the valence-band top and 2.42 eV below the conduction-band bottom. It takes more than one electron at once (negative U), and there the charge +3 lies 0.75 eV higher, +2 lies 0.70 eV higher and +1 lies 0.52 eV higher. (0/−1) lies 3.34 eV above the valence-band top and 1.59 eV below the conduction-band bottom. (−1/−2) lies 3.95 eV above the valence-band top and 0.98 eV below the conduction-band bottom.", "Counting from the valence-band top, the study from r²SCAN's energies, in the same gap, has (+4/0) at 2.29 eV; (0/−1) at 3.32 eV; (−1/−2) at 3.96 eV.", "At a charge of −2, it has 3 Sm at 2.33 Å and 3 Rb at 2.98 Å, where O had 3 Sm at 2.38 Å and 3 Rb at 2.94 Å. At a charge of −1, with one unpaired electron and 59% of the atoms' spin on one C, it has 3 Sm at 2.34 to 2.47 Å and 3 Rb at 2.92 to 2.96 Å, where O had 3 Sm at 2.38 Å and 3 Rb at 2.94 Å. At a charge of 0, with two unpaired electrons and 67% of the atoms' spin on one C, it has 3 Sm at 2.56 Å and 3 Rb at 2.87 to 2.94 Å, where O had 3 Sm at 2.38 Å and 3 Rb at 2.94 Å. At a charge of +4, it has 3 O at 1.44 Å and 3 Sm at 2.51 Å, where O had 3 Sm at 2.38 Å and 3 Rb at 2.94 Å (of which 3 Rb are now 4.61 to 4.65 Å away), and lies 2.0 Å off the site, and 3 O atoms have moved 0.7 to 0.8 Å off their sites.", "No charge more positive than +4 was calculated, though it may reach one, so a level may be missing. Each charge's spin was chosen at a k-point that splits degenerate levels, and in PBEsol unless another came close there, so a higher one may be the true one. At a charge of +4 it has moved so far that it is really an interstitial beside a vacancy. Only the nearest neighbours are listed, so longer bonds may be left out.", "HSE06 often makes so wide a gap too narrow, by a few tenths of an eV or, in the widest, by over 2 eV, so levels may lie further from one edge or both than is given, and one just inside the true gap may be missed.", "Another form of this crystal is 1 meV per atom lower, so this one may be unstable to a distortion that this supercell can't hold."], "on_the_method": {"known_error": "Only two deep acceptors' levels were checked, which were 0.06 and 0.13 eV deeper than measured."}}, "run_times": {"this_property": ["Our DFT code, r²SCAN single point (4 atoms, 196 k-points): 5 s on 4 vCPUs (Intel Xeon).", "Our DFT code, HSE06 single point with band energies (4 atoms, 81 k-points, bands at 3 k-points): 22 s on 16 vCPUs (Intel Xeon).", "Our DFT code, r²SCAN single point with band energies (4 atoms, 256 k-points, bands at 4 k-points): 4 s on 4 vCPUs (Intel Xeon).", "Our DFT code, r²SCAN DFPT Γ-point phonons, permittivity and Born charges with their ground state (4 atoms, 196 k-points, 256-point k-mesh for the field's response in a reduced basis, 672-point k-mesh for the sum of the electric susceptibility): 3.6 min on 4 vCPUs (Intel Xeon).", "pydefect, finite-size charge corrections, 37 runs: 2 to 4 s each on 4 vCPUs (Intel Xeon), summing to 82 s.", "Its runs, timed or not, include those on the perfect crystal, and the semilocal search for the defect's structures."]}}